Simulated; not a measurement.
{"formula": "Ti6FeCo", "space_group": "I4/mmm", "property": "magnetocrystalline anisotropy and orbital moments", "method": {"name": "r²SCAN with spin–orbit coupling, in the projected form, by second variation, summed by tetrahedra", "program": "dft", "known_error": "On 20 ferromagnetic metals in our tests, given their measured structures and orders, it had the measured easy direction for 16 and the anisotropy constant within a factor of two for 10, but another order can reverse its sign. r²SCAN has no unique form for spins that can tilt. On 60 random magnets with small cells, in the DFT code but with smearing, older PAW data and coarser k-meshes, the spin–orbit part in its multicollinear form, which we trust less, differed from the projected form's by a median of 21%, and had the other sign for 6. In the projected form, second variation came within 10% of self-consistent runs for 56 of the 58 of those that had both."}, "notes": ["The anisotropy is for 0 K, and includes the dipolar energy. We haven't tested the orbital moments against measurements.", "An element's sites are numbered as they come in the structure.", "The remaining notes are on the crystal's structure and ground state.", "r²SCAN puts the magnetic metals Cr, Fe and Co too low in energy beside many of their compounds, so one that has been made can seem unstable, most of all where that element is among its competing phases.", "r²SCAN can give a metal moments that are too large, or that the real one lacks, and can choose the wrong order."], "values": {"anisotropy_constant_MJ_per_m3": -0.1, "anisotropy_energy_meV_per_magnetic_atom": -0.038, "easy_plane_at_right_angles_to": "c", "direction_is_clear_of_the_k_point_error": true, "orbital_moments_μB": {"spins along c": {"Ti2": -0.009, "Fe": 0.02, "Co": 0.043}, "spins along a": {"Ti2": -0.008, "Fe": 0.022, "Co": 0.045}}}, "structure": {"cell": {"a": 4.25, "c": 13.468}, "sites": [["Ti", "4e", 0, 0, 0.249], ["Ti", "8g", 0, 0.5, 0.1086], ["Fe", "2a", 0, 0, 0], ["Co", "2b", 0, 0, 0.5]], "relaxed_in": "r²SCAN", "starting_structure": "a calculated one from the Alexandria database"}, "ground_state": {"method": "r²SCAN", "program": "dft", "energy_above_hull_meV_per_atom": 48, "magnetic_order": "ferrimagnetic"}, "notes_on_the_results": {"notes": ["Spin–orbit coupling is added to the collinear state by second variation. In r²SCAN the spin moments within atomic spheres are Ti2 −0.36, Fe 1.39, Co 1.35 μB. The magnetic atoms are taken to be those of Fe and Co.", "The spins lie in the plane at right angles to c. Along c they cost 0.0381 meV per magnetic atom more, so K = −0.100 MJ/m³, to within about 0.001 from the k-points and how they are summed.", "In meV per magnetic atom, the energy along a less that along c is made of −0.0280 from spin–orbit coupling in second variation with smearing, −0.0011 from removing the smearing and −0.0090 from the dipolar fields between the atoms (without a sample's shape). Half the change in each element's spin–orbit energy is Ti −0.0006, Fe −0.0100, Co −0.0175. That splits what two elements cause together equally between them, and would add up to the first part if second order were exact.", "Orbital moments are means over a site's atoms, projected on orthogonalised (Löwdin) atomic orbitals, in second variation, and positive where parallel to the atom's spin.", "The dipolar part is summed over the spin density of the run without spin–orbit coupling. It leaves out each atom's field on itself, taking an atom to be all the points that lie nearest to it. With touching spheres as the atoms, it would be −0.0084 meV per magnetic atom, in place of −0.0090.", "In its projected form, r²SCAN sees the spin density only along the direction that is being tested, so a tilt of the spins away from that direction has no exchange field.", "The finest k-mesh has 3,456 points. The directions' energies are summed on it by tetrahedra, which have no smearing but converge more slowly with the k-mesh. The density, the spin and orbital moments and the elements' shares have a Gaussian smearing of 0.1 eV. The PAW data and the cutoff, of 561 eV, are the defaults of the DFT code."]}, "run_times": {"this_property": ["r²SCAN single point (8 atoms, 432 k-points, spin-polarised): 41 s on 4 vCPUs (Intel Xeon).", "NumPy and SciPy, dipolar sum over the spin density: 6 s on 4 vCPUs (Intel Xeon).", "r²SCAN single point with force-theorem magnetic anisotropy, continued from the converged state (8 atoms, 432 k-points, 3,456-point k-mesh for the non-self-consistent bands, spin-polarised): 6.8 min on 4 vCPUs (Intel Xeon).", "Together these used 30 vCPU-minutes."]}}